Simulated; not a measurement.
{"formula": "In2AlSb3", "space_group": "I-4m2", "property": "relaxed structure and formation energy", "method": {"name": "r²SCAN+rVV10", "program": "dft", "known_error": "On compounds with a large volume per atom in our tests, it missed measured formation enthalpies by 0.06 eV per atom and volumes by 1.7% on average."}, "notes": ["A learned potential took the relaxation's first steps, and DFT finished it. No distortion of lower symmetry was looked for, except any that an order of spins or orbitals brings, so the crystal may be unstable against one.", "The values with spin–orbit coupling rest on a further run, with no atom moved. All the others leave it out.", "The hull is built from a list of measured and predicted phases of these elements, in the same method. Most of those were relaxed by a learned potential and then loosely by DFT, which in a few left the potential's cell as it was.", "A label such as Sb1 counts that element's sites, in the structure's order.", "The formation energy is relative to fcc In, fcc Al and rhombohedral Sb.", "Our list of phases has no other structure of this formula, so none was compared.", "Without spin–orbit coupling, a narrow gap in r²SCAN+rVV10 of a compound of Sb, Te, Hg or Tl can be too wide as well as too narrow.", "With spin–orbit coupling a gap in r²SCAN+rVV10 is usually too narrow, so it needn't be nearer the real one than the gap without."], "caution": "Some of these results are doubtful; see the notes after them.", "structure": {"cell": {"a": 4.519, "c": 19.212}, "sites": [["In", "4e", 0, 0, 0.3365], ["Al", "2a", 0, 0, 0], ["Sb", "2c", 0, 0.5, 0.25], ["Sb", "4f", 0, 0.5, 0.5761]], "relaxed_in": "r²SCAN+rVV10", "before_relaxation": {"source": "a calculated one, made by putting other elements into a structure from the Materials Project or the Crystallography Open Database and relaxing it with the learned potential PET-OMat", "space_group": "I-4m2", "cell": {"a": 4.598, "c": 19.466}, "sites": [["In", "4e", 0, 0, 0.3367], ["Al", "2a", 0, 0, 0], ["Sb", "2c", 0, 0.5, 0.25], ["Sb", "4f", 0, 0.5, 0.5758]]}}, "values": {"formation_energy_eV_per_atom": -0.206, "energy_above_hull_meV_per_atom": 8, "cohesive_energy_eV_per_atom": 3.11, "band_gap_eV": 0.69, "gap_is_direct": true, "least_direct_gap_eV": 0.69, "density_g_per_cm3": 5.26, "volume_Å3_per_atom": 32.7, "magnetic_order": "none", "formation_energy_with_spin_orbit_eV_per_atom": -0.207, "band_gap_with_spin_orbit_eV": 0.48, "least_direct_gap_with_spin_orbit_eV": 0.48, "dimensions_of_bonding": 3, "is_polar": false, "nearest_neighbours_Å": {"Al–Sb": 2.69, "In–Sb": 2.81}, "neighbours": {"In": "4 Sb at 2.81 Å [tetrahedron]", "Al": "4 Sb at 2.69 Å [tetrahedron, angles 107 to 114°]", "Sb1": "4 In at 2.81 Å [tetrahedron]", "Sb2": "2 Al at 2.69 Å and 2 In at 2.81 Å"}, "lowest_mixture_of_other_formulas": [{"formula": "InAlSb2", "space_group": "I-42d", "share_of_atoms": 0.667, "formation_energy_eV_per_atom": -0.221, "structure_is_from": "Alexandria"}, {"formula": "InSb", "space_group": "F-43m", "share_of_atoms": 0.333, "formation_energy_eV_per_atom": -0.201, "structure_is_from": "the Materials Project"}], "energy_above_that_mixture_meV_per_atom": 8}, "notes_on_the_results": {"notes": ["With a gap as narrow as this crystal's, r²SCAN+rVV10 can put the wrong valley lowest, as it does in Ge.", "No moments survive from a start with parallel spins.", "The band gap is direct, at Γ."]}, "run_times": {"relaxation_and_ground_state": ["r²SCAN+rVV10 single point, 3 runs (6 atoms): from 17 s (64 k-points) to 29 s (243 k-points) on 4 vCPUs, summing to 74 s.", "r²SCAN+rVV10 relaxation (6 atoms, 100 k-points, 6 steps): 93 s on 4 vCPUs (Intel Xeon).", "r²SCAN+rVV10 single point with band energies, 2 runs (6 atoms, 147 k-points): 10 s (bands at 3 k-points) and 41 s (bands at 65 k-points) on 4 vCPUs.", "r²SCAN+rVV10+SOC single point with band energies (6 atoms, 64 k-points, bands at 8 k-points): 67 s on 4 vCPUs (Intel Xeon).", "r²SCAN+rVV10+SOC single point with band energies (6 atoms, 64 k-points, with a search for the band edges): 39 s on 16 vCPUs (AMD EPYC).", "Together these used 29 vCPU-minutes."]}}